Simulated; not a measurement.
{"formula": "Sr2Rh3Sb2", "space_group": "C2/m", "property": "relaxed structure and formation energy", "method": {"name": "r²SCAN", "program": "dft", "known_error": "On compounds other than oxides and halides in our tests, it missed measured formation enthalpies by 0.06 eV per atom and volumes by 1.6% on average. Its competing phases and elements may have used any of our builds. Put on one zero, their energies agreed within 0.13 meV per atom in nine of ten, but about one magnetic run in fifty ended in another state."}, "notes": ["A learned potential took the relaxation's first steps, and DFT finished it. No distortion of lower symmetry was looked for, except any that an order of spins or orbitals brings, so the crystal may be unstable against one.", "The values with spin–orbit coupling rest on a further run, with no atom moved. All the others leave it out.", "The hull is built from a list of measured and predicted phases of these elements, in the same method. Most of those were relaxed by a learned potential and then loosely by DFT, which in a few left the potential's cell as it was.", "In our tests the cohesive energies of 22 transition metals missed by 0.4 eV per atom on average, and a compound carries its elements' errors in proportion.", "The states at the Fermi level are averaged over about 0.1 eV.", "A label such as Rh1 counts that element's sites, in the structure's order.", "The formation energy is relative to fcc Sr (ferromagnetic in r²SCAN, unlike the real metal; the moments lower that metal by about 8 meV per Sr atom), fcc Rh and rhombohedral Sb.", "Our list of phases has no other structure of this formula, so none was compared."], "values": {"formation_energy_eV_per_atom": -0.632, "energy_above_hull_meV_per_atom": 118, "cohesive_energy_eV_per_atom": 4.2, "band_gap_eV": 0.0, "states_at_fermi_level_per_eV_per_atom": 0.54, "unenhanced_sommerfeld_coefficient_mJ_per_K2_per_mol_of_atoms": 1.28, "density_g_per_cm3": 7.33, "volume_Å3_per_atom": 23.54, "magnetic_order": "none", "formation_energy_with_spin_orbit_eV_per_atom": -0.627, "band_gap_with_spin_orbit_eV": 0.0, "states_at_fermi_level_with_spin_orbit_per_eV_per_atom": 0.55, "dimensions_of_bonding": 3, "is_polar": false, "nearest_neighbours_Å": {"Rh–Sb": 2.57, "Sr–Rh": 3.22}, "neighbours": {"Sr": "7 Rh at 3.22 to 3.72 Å, 4 Sb (1 at 3.29, 2 at 3.38 and 1 at 3.40 Å) and 1 Sr at 3.63 Å [1 more Sb at 3.93 Å]", "Rh1": "4 Sb at 2.73 Å, 2 Rh at 2.95 Å and 4 Sr at 3.52 Å", "Rh2": "3 Sb (2 at 2.57 and 1 at 2.69 Å), 3 Rh (2 at 2.89 and 1 at 2.95 Å) and 5 Sr (2 at 3.22, 1 at 3.31 and 2 at 3.72 Å)", "Sb": "5 Rh (2 at 2.57, 1 at 2.69 and 2 at 2.73 Å) and 4 Sr (1 at 3.29, 2 at 3.38 and 1 at 3.40 Å) [1 more Sr at 3.93 Å]"}, "shortest_distances_of_other_pairs_Å": {"Sb–Sb": 3.54}, "lowest_mixture_of_other_formulas": [{"formula": "SrRhSb", "space_group": "P2_1/c", "share_of_atoms": 0.857, "formation_energy_eV_per_atom": -0.875, "structure_is_from": "Alexandria"}, {"formula": "Rh", "share_of_atoms": 0.143}], "energy_above_that_mixture_meV_per_atom": 118}, "structure": {"cell": {"a": 11.865, "b": 4.162, "c": 7.324, "beta": 114.33}, "sites": [["Sr", "4i", 0.3722, 0, 0.2539], ["Rh", "2a", 0, 0, 0], ["Rh", "4i", 0.1575, 0, 0.4334], ["Sb", "4i", 0.3599, 0, 0.7815]], "relaxed_in": "r²SCAN", "before_relaxation": {"source": "a calculated one from the Alexandria database", "space_group": "C2/m", "cell": {"a": 11.87, "b": 4.167, "c": 7.416, "beta": 114.56}, "sites": [["Sr", "4i", 0.374, 0, 0.2522], ["Rh", "2a", 0, 0, 0], ["Rh", "4i", 0.1538, 0, 0.4336], ["Sb", "4i", 0.3576, 0, 0.7815]]}}, "notes_on_the_results": {"notes": ["No lower state came from starting with parallel or opposed spins."]}, "run_times": {"relaxation_and_ground_state": ["The learned potential PET-MAD, first guess at the structure, which DFT may not use (7 atoms): 9 s on 4 vCPUs (Intel Xeon).", "r²SCAN single point, 9 runs (7 atoms): from 10 s (60 k-points, spin-polarised) to 24 s (200 k-points, spin-polarised, light settings) on 4 vCPUs (AMD EPYC), summing to 2.4 min.", "r²SCAN single point, 4 runs: from 10 s (14 atoms, 100 k-points, spin-polarised, light settings) to 17 s (14 atoms, 120 k-points, spin-polarised, light settings) on 16 vCPUs (AMD EPYC), summing to 48 s.", "r²SCAN relaxation, 2 runs (7 atoms): 13 s (240 k-points, 6 steps) and 16 s (576 k-points, 5 steps) on 16 vCPUs (AMD EPYC).", "r²SCAN single point with band energies (7 atoms, 288 k-points, bands at 386 k-points): 12 s on 16 vCPUs (AMD EPYC).", "r²SCAN single point with density of states (7 atoms, 108 k-points, 864-point k-mesh for the density of states): 8 s on 16 vCPUs (AMD EPYC).", "r²SCAN+SOC single point with density of states (7 atoms, 108 k-points, 864-point k-mesh for the density of states): 27 s on 16 vCPUs (AMD EPYC).", "Together these used 43 vCPU-minutes."]}}